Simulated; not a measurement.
{"formula": "MoB2", "space_group": "R-3m", "property": "dilute substitutional solute", "of": {"solute": "Bi"}, "method": {"name": "r²SCAN supercell, relaxed in a fixed cell and corrected for its strain", "program": "dft", "known_error": "In pure non-magnetic metals, plain r²SCAN missed 22 measured heats of solution by 0.13 eV on average and up to 0.5, 32 changes of volume by 0.6 Å³ and up to 3.8, with transition metals' the worst, and 18 bindings with a vacancy by 0.07 eV and up to 0.2, and all three heats at saturation were 0.3 to 0.7 eV too high; no compound was checked."}, "notes": ["One atom of Bi took the place of one of Mo or B in a supercell of 96 atoms that repeats every 9.8 Å, and the atoms were relaxed in the fixed cell. Each of three unlike sites was calculated.", "An element's sites are numbered in the order in which the structure lists them."], "values": {"replaces": "Mo", "heat_of_solution_from_its_element_eV": 6.79, "chemical_potential_of_the_replaced_atom_for_that_heat_from_its_element_eV": -1.35, "heat_of_solution_at_saturation_eV": 6.79, "change_of_volume_Å3_per_solute_atom": 12.1}, "structure": {"cell": {"a": 3.014, "c": 20.861}, "sites": [["Mo", "6c", 0, 0, 0.0755], ["B", "6c", 0, 0, 0.1816], ["B", "6c", 0, 0, 0.3322]], "relaxed_in": "r²SCAN", "starting_structure": "a calculated one from the Materials Project"}, "ground_state": {"method": "r²SCAN", "program": "dft", "energy_above_hull_meV_per_atom": 0, "magnetic_order": "none"}, "notes_on_the_results": {"notes": ["Its heat of solution on Mo is 6.79 eV, counted from rhombohedral Bi (space group R-3m). That is for the growth of the host that favours the solute most, with a chemical potential, counted from the element at 0 K, of −1.35 eV for Mo, in equilibrium with elemental B. The heat would be 7.01 eV on B1 and 13.77 eV on B2, in the growth that favours each. So those differences needn't be site preferences. The Bi prefers the site of Mo to that of B1 by 0.52 eV where the host is grown poorest in Mo, and the site of B1 to that of Mo by 0.37 eV where it is poorest in B. None of the compounds of Bi that were calculated would form first in that growth, so the heat at saturation is the same. The higher the heat at saturation, the less dissolves.", "With the Bi on Mo, relaxing moves the nearest atoms: 10 B by 0.04 to 0.32 Å outwards. The Bi ends 0.33 Å off the site, and as nearest neighbours has 10 B at 2.20 to 2.64 Å. By the cell's stress and the host's bulk modulus, each atom of Bi would swell the crystal by 12.1 Å³, or 133% of a mean atom's volume. For the fixed cell's strain, 0.11 eV has been taken off its energy there. For a large misfit, larger cells changed the heats by up to 0.2 eV in our three tests, and may change them by more. This state has no moments, and no run started with one on the solute.", "On B1 the Bi would change the volume by +19.3 Å³, and has 3 B at 2.29 Å and 4 Mo at 2.47 to 2.57 Å. On B2 it would change the volume by +26.5 Å³, and has 3 B at 2.12 Å and 3 Mo at 2.48 Å.", "No site between the atoms was calculated. Each cell was relaxed again after the Bi had been pushed 0.3 Å off its place, so that no symmetry could hold it. That gained no more than 0.02 eV. A lower form may still have been missed. Zero-point motion and the entropy of vibrations are left out."]}, "run_times": {"this_property": ["Choice of a supercell: 3 s on 16 vCPUs (AMD EPYC).", "r²SCAN single point, 9 runs: from 17 s (6 atoms, 2,800 k-points) to 1.9 min (96 atoms, 175 k-points) on 16 vCPUs (AMD EPYC), summing to 8.4 min.", "r²SCAN relaxation in a fixed cell, 9 runs (96 atoms, 3×3×3 k-mesh): from 33 s (5 steps) to 1.9 min (7 steps) on 16 vCPUs (AMD EPYC), summing to 9.8 min.", "Together these used 4.9 vCPU-hours.", "Its runs, timed or not, include those on the perfect crystal, but not any shared ones behind its elements' energies and its competing phases."]}}